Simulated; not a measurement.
{"formula": "MgGe2O5", "space_group": "C2/c", "property": "spin–orbit splittings at the band edges", "method": {"name": "r²SCAN with spin–orbit coupling", "program": "dft", "known_error": "In our tests on 11 semiconductors with no atom heavier than tellurium, r²SCAN's split-off energies were typically 5% under the measured ones (in Carrier and Wei, arXiv:cond-mat/0403409), while its gaps are usually too narrow, and its spin splittings have had only one test against measurement (Sakano et al., arXiv:1205.3005)."}, "notes": ["The bands, and so the gap, were made self-consistent with spin–orbit coupling, with no atom moved.", "The crystal has an inversion, which with time reversal keeps every level twofold, so no band's spins are split.", "The remaining notes are on the crystal's structure and ground state.", "The gap in r²SCAN is typically 20 to 30% too narrow, by our tests."], "values": {"r²SCAN_gap_without_the_coupling_eV": 3.29, "r²SCAN_gap_with_the_coupling_eV": 3.29, "valence_top_at": "Γ", "conduction_bottom_at": "Γ", "valence_spin_splitting_meV": 0, "valence_spin_splitting_coefficient_α_eV_Å": 0, "conduction_spin_splitting_meV": 0, "conduction_spin_splitting_coefficient_α_eV_Å": 0}, "structure": {"cell": {"a": 6.306, "b": 8.529, "c": 6.874, "beta": 113.87}, "sites": [["Mg", "4e", 0, 0.3217, 0.25], ["Ge", "4a", 0, 0, 0], ["Ge", "4e", 0, 0.6817, 0.25], ["O", "4e", 0, 0.0837, 0.25], ["O", "8f", 0.1262, 0.2007, 0.6181], ["O", "8f", 0.1867, 0.4492, 0.9331]], "relaxed_in": "r²SCAN", "starting_structure": "a guess, made by putting other elements into another crystal's structure, and relaxing or resizing it with learned potentials"}, "ground_state": {"method": "r²SCAN", "program": "dft", "energy_above_hull_meV_per_atom": 90, "magnetic_order": "none"}, "notes_on_the_results": {"notes": ["Without the coupling, neither edge is a threefold level that lies clear of the other bands, so no split-off energy is given.", "The remaining notes are on the crystal's structure and ground state.", "Another structure of this formula, one built by analogy in space group P-1, lies 56 meV per atom below the crystal."]}, "run_times": {"this_property": ["r²SCAN+SOC single point with band energies (16 atoms, 63 k-points, with a search for the band edges over many further k-points): 17 s on 16 vCPUs (AMD EPYC)."]}}